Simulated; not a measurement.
{"formula": "MgPd4Al3", "space_group": "P4/mmm", "property": "Bader charges", "method": {"name": "r²SCAN, with Bader's analysis of the density", "program": "our DFT code", "known_error": "In our tests on over 100 crystals, our DFT code's and VASP's mean charges of an element differed by 0.01 e in the median, and by about 0.3 e at most, in perchlorates, where our DFT code's match a calculation with all the electrons."}, "notes": ["Sites are numbered by element in the order of the structure's list, and are given only where an element's atoms differ by 0.05 e or more.", "A Bader charge is not an oxidation state: in a salt it's usually smaller, and in an alloy it also counts how the atoms share the space.", "Our own script averages the atoms' charges, and gives any maximum of the density on a bond between two like atoms of a non-metal or metalloid to those atoms.", "Electrons between the atoms, as in an electride, count as an atom's unless the density has a maximum there."], "structure": {"cell": {"a": 4.334, "c": 6.186}, "sites": [["Mg", "1a", 0, 0, 0], ["Pd", "4i", 0, 0.5, 0.2596], ["Al", "1b", 0, 0, 0.5], ["Al", "1c", 0.5, 0.5, 0], ["Al", "1d", 0.5, 0.5, 0.5]], "relaxed_in": "r²SCAN", "starting_structure": "a calculated one from the Alexandria database"}, "values": {"mean_charges_e": {"Mg": 1.61, "Pd": -1.69, "Al": 1.72}, "charges_of_unlike_sites_e": {"Al1": 1.82, "Al2": 1.5, "Al3": 1.85}, "mean_basin_volumes_Å3": {"Mg": 5.1, "Pd": 22.3, "Al": 7.2}}, "ground_state": {"method": "r²SCAN", "program": "our DFT code", "energy_above_hull_meV_per_atom": 12, "magnetic_order": "none"}, "run_times": {"this_property": ["Our DFT code, r²SCAN single point with Bader charges (8 atoms, 720 k-points): 22 s on 4 vCPUs (AMD EPYC)."]}}